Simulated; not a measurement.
{"formula": "TaNi2Se6", "space_group": "C2/m", "property": "magnetic ground state among collinear orders", "method": {"name": "r²SCAN+rVV10", "program": "dft", "known_error": "On metals of V to Ni other than oxides and halides in our tests, it told rightly whether a magnet has a net moment or is an antiferromagnet in 82 of 96, made strong magnets' net moments 14% too large on average, and gave moments to 13 of 22 that have no magnetic order. Its competing phases and elements may have used any of our builds. Put on one zero, their energies agreed within 0.13 meV per atom in nine of ten, but about one magnetic run in fifty ended in another state."}, "notes": ["The moments are spins alone, and a site's is that within a sphere whose radius is about 0.4 of its atom's shortest bond.", "The values with spin–orbit coupling rest on a further run, with no atom moved and the spins started along c. All the others leave it out.", "The polarisation is averaged over about 0.1 eV.", "Moments that are too large can reverse the polarisation's sign, as they do in iron.", "In our tests, without rVV10, r²SCAN made most magnetic metals' net moments too large, a few by over half. A weak moment can be several times too large, and even a large one may not be real.", "Without a U, r²SCAN+rVV10 can turn an insulating sulfide or selenide with moments into a metal, as r²SCAN did GaV₄S₈ in our tests, though most such metals had no gap in HSE06 either."], "caution": "Some of these results are doubtful; see the notes after them.", "values": {"magnetic_order": "ferromagnetic", "kind_of_order_is_decided_in_this_method": false, "net_moment_μB_per_formula_unit": 0.9, "magnetisation_T": 0.057, "site_moments_μB": {"Ni": 0.34, "Ta": 0.13}, "spin_polarisation_at_fermi_level_percent": 64, "with_spin_orbit": {"sizes_of_spin_moments_μB": {"Ni": 0.34}, "net_spin_moment_μB_per_formula_unit": 0.86}, "without_it_on_the_same_k_points": {"sizes_of_spin_moments_μB": {"Ni": 0.33}, "net_spin_moment_μB_per_formula_unit": 0.82}, "list_of_orders": [{"order": "parallel spins", "energy_meV_per_magnetic_atom": 0}, {"order": "spins opposed in half of the Ni–Ni pairs at 3.52 Å, all at 5.89 Å and none at 5.93 Å", "energy_meV_per_magnetic_atom": 4.3}, {"order": "spins opposed in none of the Ni–Ni pairs at 3.52 Å, all at 5.89 Å and none at 5.93 Å", "energy_meV_per_magnetic_atom": 7.9}, {"order": "spins opposed in half of the Ni–Ni pairs at 3.52 Å, none at 5.89 Å and none at 5.93 Å", "energy_meV_per_magnetic_atom": 10.7}, {"order": "spins opposed in all of the Ni–Ni pairs at 3.52 Å and none at 5.93 Å (0.3 μB on only half of the Ni)", "energy_meV_per_magnetic_atom": 18.1}]}, "structure": {"cell": {"a": 13.384, "b": 3.522, "c": 8.146, "beta": 106.21}, "sites": [["Ni", "4i", 0.3335, 0, 0.6718], ["Ta", "2a", 0, 0, 0], ["Se", "4i", 0.1563, 0, 0.5199], ["Se", "4i", 0.1967, 0, 0.1396], ["Se", "4i", 0.4766, 0, 0.218]], "relaxed_in": "r²SCAN+rVV10", "starting_structure": "a calculated one from the Alexandria database"}, "ground_state": {"method": "r²SCAN+rVV10", "program": "dft", "energy_above_hull_meV_per_atom": 79}, "notes_on_the_results": {"notes": ["By their coarse meshes of k-points, the list's energies can be several meV off.", "The magnetic order is undecided, since the lowest states are too close to rank with confidence. One of them has opposed spins and no net moment, and the values are for another.", "This is the lowest state found from 14 collinear starts. The list's distances and energies, per Ni, are from rougher runs with fewer k-points, on the structure relaxed from parallel spins. With the two compared states relaxed and with the full k-points, the best other state lies 3.8 meV per Ni higher. The list leaves out further states, from +17.3 up."]}}